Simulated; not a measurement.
{"formula": "BaSrNi4Ge2", "space_group": "P-6m2", "property": "orbital make-up of the electronic states", "method": {"name": "r²SCAN, with Löwdin's projections of the states", "program": "our DFT code", "known_error": "In our tests on 61 crystals, our DFT code and VASP agreed within 0.05 eV on a centre and 1 point on a share nine times in ten, but another choice of orbitals often changes a share by 10 to 60% of itself, and typically moves a centre by 0.1 eV, or by 0.3 for an early metal's d and 0.7 for a metal's p."}, "notes": ["Our DFT code projects the states on free atoms' orbitals, made orthogonal by Löwdin's method, and our own script averages over energy, so counts and shares are approximate.", "A shell's centre is the mean energy of the middle 80% of its filled states, over all its element's atoms, and its marks are the means around their 10% and 90% points. Its count includes its share of the bonds, so a formally empty shell has one too.", "Energies are from the Fermi level, and states are counted down to −12 eV, or −17 for Ba 5p, Ge 4s and Ge 4p. A shell may have gaps between its marks, so its centre is a mean and needn't be a level. Weight in a distant band can pull a mark far out, and the centre too.", "Densities of states are of both spins, and are converged to about 5%, except beside narrow peaks and in dips. Those at the Fermi level are averaged over about 0.1 eV, so beside a steep edge they take in its tail.", "The rest of the states lies in shells that aren't named, such as most elements' outer s, or in no orbital, as between the atoms. Most metals' empty p shells aren't projected on, so their neighbours' counts and shares take in part of that weight.", "The empty d shells of Ba and Sr are projected on for the shares, and not for the counts.", "The d shells of Ba and Sr are wide enough to take in part of the neighbours' states, so their weight at the Fermi level can be too high.", "These states are calculated without spin–orbit coupling, which would split Ba 5p."], "values": {"filled_shells": {"Ba 5p": {"electrons_per_atom": 6.0, "centre_eV": -13.99, "lower_mark_eV": -14.4, "upper_mark_eV": -13.5}, "Ni 3d": {"electrons_per_atom": 9.0, "centre_eV": -1.84, "lower_mark_eV": -3.3, "upper_mark_eV": -0.8}, "Ge 4s": {"electrons_per_atom": 1.5, "centre_eV": -9.36, "lower_mark_eV": -10.2, "upper_mark_eV": -5.7}, "Ge 4p": {"electrons_per_atom": 3.6, "centre_eV": -3.38, "lower_mark_eV": -5.4, "upper_mark_eV": -0.8}}, "states_at_the_fermi_level_per_eV_per_atom": 0.63, "mean_states_per_eV_per_atom_in_ranges_from_the_fermi_level": {"−1.5 to 0 eV": 1.32, "−0.3 to 0 eV": 0.66, "0 to 0.3 eV": 0.65, "0 to 1.5 eV": 0.58}, "shares_at_the_fermi_level_percent": {"Ni 3d": 53, "Ge 4p": 17, "Ba 5d": 11, "Sr 4d": 6, "Ge 4s": 1, "the rest": 12}, "states_at_the_fermi_level_per_eV_per_atom_of_its_element": {"Ba 5d": 0.54, "Sr 4d": 0.31, "Ni 3d": 0.67, "Ge 4s": 0.024, "Ge 4p": 0.44}}, "structure": {"cell": {"a": 4.112, "c": 10.798}, "sites": [["Ba", "1a", 0, 0, 0], ["Sr", "1d", "1/3", "2/3", 0.5], ["Ni", "2g", 0, 0, 0.2881], ["Ni", "2h", "1/3", "2/3", 0.2267], ["Ge", "2i", "2/3", "1/3", 0.2587]], "relaxed_in": "r²SCAN", "starting_structure": "a calculated one from the Open Quantum Materials Database"}, "ground_state": {"method": "r²SCAN", "program": "our DFT code", "energy_above_hull_meV_per_atom": 21, "magnetic_order": "none"}, "notes_on_the_results": {"notes": ["Within 1.5 eV of the Fermi level the density of states, per eV and atom and averaged over about 0.1 eV, is highest (2.94) at −1.05 eV. It stays above half of that from −2.53 to −0.83 eV, which reaches beyond those 1.5 eV. Within 1.5 eV of the Fermi level it is lowest (0.48) at +0.55 eV."]}, "run_times": {"this_property": ["Our DFT code, r²SCAN single point with density of states, 2 runs (8 atoms, 400 k-points, 1,944-point k-mesh for the density of states): 69 to 73 s each on 4 vCPUs (AMD EPYC).", "Of these, the runs added for the analysis of the shells (methods run: r²SCAN) used 4.6 vCPU-minutes.", "Of these, the runs added for the analysis of the Fermi level (methods run: r²SCAN) used 4.9 vCPU-minutes.", "A calculation may also rest on runs that weren't added for it."]}}